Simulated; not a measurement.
{"formula": "La2WO6", "space_group": "Pmn2_1", "property": "doping limits", "method": {"name": "r²SCAN supercells of the charged native defects, at one k-point, corrected for their size, and set against HSE06's band edges", "program": "VASP 6.6.1, with our DFT code for the band edges and the permittivity, and pydefect 0.10.1 for the correction", "known_error": "Where two crystals' limits differed by 0.75 eV or more, the one with the lower value had reached the higher measured carrier density in 26 of 26 p-type pairs, mostly against three oxides, and 36 of 47 n-type ones, and in wide gaps the limits can be too hopeful by 0.7 eV or more."}, "notes": ["A limit is the Fermi level at which the first of these native defects costs nothing, and says nothing of whether a dopant dissolves or is shallow.", "The remaining notes are on the crystal's structure and ground state.", "A real form can lie above another if it is made at high pressure or temperature. DFT can also misrank two forms, as r²SCAN puts rutile above anatase, and hcp Co above bcc.", "In a wide-gap oxide of Ti, V, Nb, Ta, Mo or W, the gap in r²SCAN is typically 0 to 15% below the measured edge of absorption, by our tests."], "values": {"host_band_gap_eV": 4.34, "p_type_limit_above_valence_band_eV": null, "n_type_limit_below_conduction_band_eV": null, "growth_for_these_limits": "the best for each doping"}, "structure": {"cell": {"a": 16.578, "b": 8.89, "c": 5.529}, "sites": [["La", "2a", 0, 0.0371, 0], ["La", "2a", 0, 0.7106, 0.4158], ["La", "4b", 0.1598, 0.0059, 0.5065], ["La", "4b", 0.1811, 0.3411, 0.0371], ["W", "2a", 0, 0.2492, 0.5205], ["W", "4b", 0.1682, 0.7299, 0.989], ["O", "2a", 0, 0.0077, 0.5414], ["O", "2a", 0, 0.4482, 0.5373], ["O", "4b", 0.0794, 0.2117, 0.2743], ["O", "4b", 0.0837, 0.2139, 0.7565], ["O", "4b", 0.0957, 0.874, 0.17], ["O", "4b", 0.0996, 0.7709, 0.7283], ["O", "4b", 0.1108, 0.5828, 0.1494], ["O", "4b", 0.2296, 0.572, 0.8593], ["O", "4b", 0.2416, 0.798, 0.231], ["O", "4b", 0.2449, 0.8608, 0.7701]], "relaxed_in": "r²SCAN", "starting_structure": "a measured one from the Crystallography Open Database"}, "ground_state": {"method": "r²SCAN", "program": "our DFT code", "energy_above_hull_meV_per_atom": 7, "magnetic_order": "none"}, "notes_on_the_results": {"notes": ["The limits are from vacancies of La, W and O; the vacancy of a whole WO₆ ion; interstitial La, W and O; the antisites O on La, O on W, La on O, W on O, W on La and La on W. Of the sites of La and O, only three each were calculated. Net charges are in brackets, with any spin. With its electrons paired, each is taken at its usual charges, or, if it has none, at growing charges of both signs, up to one that is too great for it, and beyond 4 only as far as its ions' full charges lead. Unpaired electrons are tried where one of those states has a level for them. A listed state needn't be the defect's stable one anywhere in the gap, and at a high charge may include carriers that the host traps beside it. No molecular ion was calculated as an interstitial. The supercell has 108 atoms, and its images lie 10.5 Å apart. There, at one mean-value k-point, away from Γ, VASP relaxed 146 defect structures with PBEsol, and then, with r²SCAN, each defect's best at each charge that it held. A relaxation stops, often at its first step in the second functional, once it is predicted to gain under 4 meV more in the first or 8 meV in the second, and that gain is counted. One that runs out of steps may have up to 50 meV left. The size correction (after Kumagai and Oba) uses a static permittivity of 18 to 25 by axis.", "Aligned by the mean electrostatic potential, HSE06's valence-band top lies 0.70 eV below r²SCAN's, and its conduction-band bottom 0.43 eV above r²SCAN's, whose gap is 3.21 eV with the supercell's settings. These values leave out spin–orbit coupling, which narrows the ground state's gap by 0.04 eV. HSE06 can make a gap this wide too narrow, and both limits too hopeful. In our tests the limits were up to 0.7 eV too hopeful in main-group oxides and nitrides, and the gaps fell shortest in salts, while those of titanates and a tantalate were about right. The chemical potentials are bounded by the crystal's competing phases, calculated in our DFT code with r²SCAN at 0 K, and by O₂ at 1000 K and 1 bar, with free energies from CODATA and the NIST-JANAF tables. Any lower form of its own formula is ignored.", "p-type limit: not settled, since a calculation gave no energy for W on La (3+), which might pin first. The structures that did settle put it at 1.80 eV or more, counted from the valence-band top into the gap. With the Fermi level at that value, the O vacancy (2+) costs nothing. This is with chemical potentials, counted from the elements at 0 K, of −7.64 eV for La, −7.52 eV for W and −1.10 eV for O, in equilibrium with O₂ gas at 1000 K and 1 bar and solid La₆WO₁₂ from the Materials Project.", "In that growth, with the Fermi level at the valence-band top, the formation energies, in the order in which the donors would pin it, are −3.59 eV for the O vacancy (2+), −4.83 eV for interstitial La (3+), −6.60 eV for La on O (5+), −8.26 eV for W on O (8+), −4.08 eV for La on O (4+, spin 1/2), −5.94 eV for interstitial W (6+), −5.90 eV for W on O (7+, spin 1/2), −4.94 eV for the WO₆ vacancy (6+), −3.78 eV for interstitial W (5+, spin 1/2), −4.67 eV for the WO₆ vacancy (7+, spin 1/2), −1.19 eV for interstitial La (2+, spin 1/2), −3.41 eV for W on O (6+), −2.65 eV for the WO₆ vacancy (5+, spin 1/2), −1.01 eV for La on O (3+), −0.41 eV for W on O (5+, spin 1/2), 2.09 eV for W on O (4+), 2.25 eV for O on W (4+, spin 1), 2.92 eV for O on La (3+, spin 1), 3.87 eV for O on W (3+, spin 3/2), 5.02 eV for W on O (3+, spin 1/2), 3.67 eV for O on La (2+, spin 1/2), 4.86 eV for O on W (2+), 8.39 eV for W on O (2+, spin 1), 4.49 eV for O on La (+, spin 1), 6.69 eV for O on W (+, spin 1/2) and 11.94 eV for W on O (+, spin 1/2). Where a defect costs more at a greater charge, by these energies it never takes that charge with the Fermi level in the gap. For a lower form of O on W (4+, spin 1) there is only a rough estimate from PBEsol, by which it would pin the Fermi level later. Around the O vacancy (2+), its nearest W (at first 2.15 Å away) moves by under 0.05 Å on average, its nearest La (at first 2.55 Å away) moves about 0.2 Å outwards, and its 2 nearest O (at first 2.59 Å away) move about 0.35 Å inwards.", "n-type limit: not settled, since a calculation gave no energy for the W vacancy (6−), which might pin first. The structures that did settle put it at 0.20 eV or more, counted from the conduction-band bottom into the gap. With the Fermi level at that value, interstitial O (2−) costs nothing. This is with chemical potentials, counted from the elements at 0 K, of −3.88 eV for La, 0.00 eV for W and −3.61 eV for O, in equilibrium with elemental W and solid La₆WO₁₂ from the Materials Project.", "In that growth, with the Fermi level at the conduction-band bottom, the formation energies, in the order in which the acceptors would pin it, are −0.40 eV for interstitial O (2−), −0.38 eV for La on W (3−), −0.23 eV for the La vacancy (3−), 0.96 eV for O on La (5−), 2.89 eV for O on La (4−, spin 1/2), 4.50 eV for O on W (6−), 5.43 eV for O on W (5−, spin 1/2), 2.24 eV for La on W (2−, spin 1/2), 3.81 eV for O on La (3−), 2.62 eV for the La vacancy (2−, spin 1/2), 2.00 eV for interstitial O (−, spin 1/2), 8.28 eV for O on W (4−), 9.71 eV for O on W (3−, spin 1/2), 6.66 eV for O on La (2−, spin 1/2), 12.41 eV for O on W (2−, spin 1), 9.32 eV for O on La (−) and 15.57 eV for O on W (−, spin 1/2). Interstitial O (2−) has 1 W at 2.17 Å, 3 O at 2.34 to 2.65 Å and 5 La at 2.41 to 3.09 Å.", "La on O (+), O on W (8−), O on W (7−), La on O (−), W on O (2−) and W on O (−) are left out, since each doesn't hold that charge here, and gives electrons to the conduction band or to distant atoms. Whether a defect holds a charge was tested only in PBEsol or r²SCAN, so a state that is left out might be held with the Fermi level between r²SCAN's band edge and HSE06's. One of the runs for each of O on La (3+, spin 1) and O on La (5−) gave no usable energy, so a cheaper form may have been missed. A hole or an electron in a wide orbital that is made of a band's own states is taken to move with that band's edge from r²SCAN to HSE06. The formation energies above include that change, which is 0.70 eV for the WO₆ vacancy (7+, spin 1/2).", "The remaining notes are on the crystal's structure and ground state.", "The crystal lies 7 meV per atom above another structure of this formula, one from the Materials Project in space group P2_12_12_1."]}, "run_times": {"this_property": ["Our DFT code, r²SCAN single point (54 atoms, 12 k-points): 43 s on 4 vCPUs (AMD EPYC).", "Our DFT code, HSE06 single point with band energies (54 atoms, 8 k-points, bands at 2 k-points): 6.3 min on 32 vCPUs (AMD EPYC).", "Our DFT code, r²SCAN single point with band energies (54 atoms, 30 k-points, bands at 4 k-points): 30 s on 16 vCPUs (AMD EPYC).", "Our DFT code, r²SCAN DFPT Γ-point phonons, permittivity and Born charges with their ground state (54 atoms, 12 k-points, further k-points of its own for the field's response): 8.0 min on 16 vCPUs (AMD EPYC).", "pydefect, finite-size charge corrections, 194 runs: 2 to 4 s each on 4 vCPUs, summing to 8.0 min.", "Its runs, timed or not, include those on the perfect crystal, and any on an element, but not those behind its hull of competing phases."]}}